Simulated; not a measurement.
{"formula": "MnCoAl12", "space_group": "Amm2", "property": "plasma frequency and Fermi velocity", "method": {"name": "r²SCAN", "program": "The DFT code and BoltzTraP2 26.3.1", "known_error": "In our tests on 28 metals, its plasma frequencies missed the measured ones by 13% in the median and were mostly too high, most of all in the magnets Fe and FeSn, at 1.7 and 2.6 times the measured."}, "notes": ["BoltzTraP2 interpolated the bands from 4232 irreducible k-points. The sums over the Fermi surface are at 300 K, without spin–orbit coupling. The plasma frequency is Drude's, unscreened. All electrons are taken to have one mean free path λ, which isn't calculated. Correlations that make electrons heavier are left out.", "These are the figures of the magnetic order that is given, and can change much with that order.", "The remaining notes are on the crystal's structure and ground state.", "r²SCAN puts the magnetic metals Cr, Fe and Co too low in energy beside many of their compounds, so one that has been made can seem unstable, most of all where that element is among its competing phases.", "r²SCAN can give a metal moments that are too large, or that the real one lacks, and can choose the wrong order."], "structure": {"cell": {"a": 8.694, "b": 7.412, "c": 6.443}, "sites": [["Mn", "2a", 0, 0, 0], ["Co", "2b", 0.5, 0, 0.0728], ["Al", "4c", 0.1512, 0, 0.6813], ["Al", "4c", 0.3476, 0, 0.3867], ["Al", "4d", 0, 0.1811, 0.3291], ["Al", "4e", 0.5, 0.1824, 0.7432], ["Al", "8f", 0.252, 0.1772, 0.0322]], "relaxed_in": "r²SCAN", "starting_structure": "a guess, made by putting other elements into another crystal's structure, and relaxing or resizing it with learned potentials"}, "values": {"plasma_frequency_eV": 2.46, "rms_fermi_velocity_1e5_m_per_s": 3.6, "resistivity_times_mean_free_path_1e-16_ohm_m2": 33.4, "lowest_plasma_frequency_eV": 1.58, "highest_plasma_frequency_eV": 3.26, "resistivity_times_mean_free_path_along_best_axis_1e-16_ohm_m2": 21.0, "resistivity_times_mean_free_path_along_worst_axis_1e-16_ohm_m2": 67.2}, "ground_state": {"method": "r²SCAN", "program": "dft", "energy_above_hull_meV_per_atom": 27, "magnetic_order": "antiferromagnetic"}, "notes_on_the_results": {"notes": ["The plasma frequency is 3.26 eV along c, 2.24 along a and 1.58 along b, with a root mean square of 2.46.", "The resistivity times λ is 21.0 × 10⁻¹⁶ Ω m² along c, 36.6 along a and 67.2 along b, with a harmonic mean of 33.4."]}, "run_times": {"this_property": ["r²SCAN single point with band energies, 21 runs (28 atoms, 240 k-points, spin-polarised): from 53 s (bands at 40 k-points) to 3.0 min (bands at 529 k-points) on 16 vCPUs (AMD EPYC), summing to 50 min.", "BoltzTraP2, band interpolation and Boltzmann transport, 5 runs (28 atoms, 16 bands): from 4 s (40 irreducible k-points) to 20 s (1,586 irreducible k-points) on 4 vCPUs (AMD EPYC), summing to 41 s.", "BoltzTraP2, band interpolation and Boltzmann transport (28 atoms, 16 bands, 4,232 irreducible k-points): 77 s on 32 vCPUs (Intel Xeon).", "Together these used 14 vCPU-hours."]}}